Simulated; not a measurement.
{"formula": "Ba3TiBi3", "space_group": "Cmce", "property": "magnetic ground state among collinear orders", "method": {"name": "r²SCAN+rVV10", "program": "dft", "known_error": "On metals with no moment on V to Ni or in an f shell in our tests, it told rightly whether a magnet has a net moment or is an antiferromagnet in 4 of 7, gave moments to 7 of 18 that have no magnetic order, and made weak magnets' moments several times too large. Its competing phases and elements may have used any of our builds. Put on one zero, their energies agreed within 0.13 meV per atom in nine of ten, but about one magnetic run in fifty ended in another state."}, "notes": ["The moments are spins alone, and a site's is that within a sphere whose radius is about 0.4 of its atom's shortest bond.", "A label such as Bi1 counts that element's sites, in the structure's order.", "The values with spin–orbit coupling rest on a further run, with no atom moved and the spins started along c. All the others leave it out.", "The polarisation is averaged over about 0.1 eV.", "r²SCAN+rVV10 can give a metal moments that are too large, or that the real one lacks, and can choose the wrong order."], "caution": "Some of these results are doubtful; see the notes after them.", "values": {"magnetic_order": "ferromagnetic", "kind_of_order_is_decided_in_this_method": false, "net_moment_μB_per_formula_unit": 1.0, "magnetisation_T": 0.041, "site_moments_μB": {"Ti": 0.97, "Bi1": -0.06, "Bi2": -0.04}, "spin_polarisation_at_fermi_level_percent": 100, "whole_band_gap_of_the_insulating_spin_eV": 1.14, "with_spin_orbit": {"sizes_of_spin_moments_μB": {"Ti": 1.01}, "net_spin_moment_μB_per_formula_unit": 1.06}, "without_it_on_the_same_k_points": {"sizes_of_spin_moments_μB": {"Ti": 0.97}, "net_spin_moment_μB_per_formula_unit": 1.0}, "list_of_orders": [{"order": "parallel spins", "energy_meV_per_magnetic_atom": 0}, {"order": "spins opposed in none of the Ti–Ti pairs at 3.56 Å, none at 7.39 Å, none at 8.06 Å and half at 8.10 Å", "energy_meV_per_magnetic_atom": 3.8}, {"order": "spins opposed in none of the Ti–Ti pairs at 3.56 Å, none at 7.39 Å, none at 8.06 Å and all at 8.10 Å", "energy_meV_per_magnetic_atom": 6.0}, {"order": "spins opposed in none of the Ti–Ti pairs at 3.56 Å, all at 7.39 Å, half at 8.06 Å and half at 8.10 Å", "energy_meV_per_magnetic_atom": 8.7}, {"order": "spins opposed in all of the Ti–Ti pairs at 3.56 Å, none at 7.39 Å, all at 8.06 Å and half at 8.10 Å (0.4 μB on Ti)", "energy_meV_per_magnetic_atom": 22}]}, "structure": {"cell": {"a": 21.432, "b": 7.39, "c": 14.416}, "sites": [["Ba", "8f", 0, 0.1783, 0.1559], ["Ba", "16g", 0.1752, 0.1934, 0.8685], ["Ti", "8d", 0.417, 0, 0], ["Bi", "8f", 0, 0.2199, 0.4003], ["Bi", "16g", 0.1587, 0.1987, 0.6192]], "relaxed_in": "r²SCAN+rVV10", "starting_structure": "a calculated one from the Alexandria database"}, "ground_state": {"method": "r²SCAN+rVV10", "program": "dft", "energy_above_hull_meV_per_atom": 44}, "notes_on_the_results": {"notes": ["By their coarse meshes of k-points, the list's energies can be several meV off.", "The magnetic order is undecided, since the lowest states are too close to rank with confidence. One of them has opposed spins and no net moment, and the values are for another.", "This is the lowest state found from 15 collinear starts. The list's distances and energies, per Ti, are from rougher runs with fewer k-points, on the structure relaxed from parallel spins. With the two compared states relaxed and with the full k-points, the best other state of short period (spins opposed in none of the pairs at 3.56 Å, none at 7.39 Å, none at 8.06 Å and all at 8.10 Å) lies 5.8 meV per Ti higher. An order that turns over less often, as with two layers up and two down, or unevenly, as with one spin in four, lies closer to parallel spins, at +3.7 meV per Ti with the full k-points, but isn't counted as the best other state. The list leaves out further states, from +9.9 up.", "The ground state's Fermi level lies about 0.3 eV above a gap of about 0.5 eV, with 2 electrons between them for every 28 atoms. It is a half-metal, with its gap in the minority spin."]}}